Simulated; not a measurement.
{"formula": "LaPdPtGa", "space_group": "P-3m1", "property": "orbital make-up of the electronic states", "method": {"name": "r²SCAN, with Löwdin's projections of the states", "program": "our DFT code", "known_error": "In our tests on 61 crystals, our DFT code and VASP agreed within 0.05 eV on a centre and 1 point on a share nine times in ten, but another choice of orbitals often changes a share by 10 to 60% of itself, and typically moves a centre by 0.1 eV, or by 0.3 for an early metal's d and 0.7 for a metal's p."}, "notes": ["Our DFT code projects the states on free atoms' orbitals, made orthogonal by Löwdin's method, and our own script averages over energy, so counts and shares are approximate.", "A shell's centre is the mean energy of the middle 80% of its filled states, over all its element's atoms, and its marks are the means around their 10% and 90% points. Its count includes its share of the bonds, so a formally empty shell has one too.", "Energies are from the Fermi level, and states are counted down to −12 eV, or −17 for La 5d, Ga 4s and Ga 4p. A shell may have gaps between its marks, so its centre is a mean and needn't be a level. Weight in a distant band can pull a mark far out, and the centre too.", "Densities of states are of both spins, and are converged to about 5%, except beside narrow peaks and in dips. Those at the Fermi level are averaged over about 0.1 eV, so beside a steep edge they take in its tail.", "The rest of the states lies in shells that aren't named, such as most elements' outer s, or in no orbital, as between the atoms. Most metals' empty p shells aren't projected on, so their neighbours' counts and shares take in part of that weight.", "The d shell of La is wide enough to take in part of the neighbours' states, so its weight in the filled states and at the Fermi level can be too high.", "The f shell of La is empty in the free atom, so its count is mixed in from other states, and its weight in the filled states and at the Fermi level depends much on the projection.", "These states are calculated without spin–orbit coupling, which would split Pt 5d."], "structure": {"cell": {"a": 4.414, "c": 9.818}, "sites": [["La", "2d", "1/3", "2/3", 0.2452], ["Pd", "2d", "1/3", "2/3", 0.561], ["Pt", "2d", "1/3", "2/3", 0.9279], ["Ga", "1a", 0, 0, 0], ["Ga", "1b", 0, 0, 0.5]], "relaxed_in": "r²SCAN", "starting_structure": "a calculated one from the Open Quantum Materials Database"}, "values": {"filled_shells": {"La 5d": {"electrons_per_atom": 2.0, "centre_eV": -2.79, "lower_mark_eV": -6.2, "upper_mark_eV": -0.4}, "La 4f": {"electrons_per_atom": 0.2, "centre_eV": -2.4, "lower_mark_eV": -4.7, "upper_mark_eV": -0.3}, "Pd 4d": {"electrons_per_atom": 9.3, "centre_eV": -3.34, "lower_mark_eV": -4.7, "upper_mark_eV": -2.1}, "Pt 5d": {"electrons_per_atom": 8.9, "centre_eV": -3.49, "lower_mark_eV": -5.2, "upper_mark_eV": -2.1}, "Ga 4s": {"electrons_per_atom": 1.2, "centre_eV": -6.97, "lower_mark_eV": -8.5, "upper_mark_eV": -1.9}, "Ga 4p": {"electrons_per_atom": 2.1, "centre_eV": -3.18, "lower_mark_eV": -5.6, "upper_mark_eV": -0.5}}, "states_at_the_fermi_level_per_eV_per_atom": 0.46, "mean_states_per_eV_per_atom_in_ranges_from_the_fermi_level": {"−1.5 to 0 eV": 0.4, "−0.3 to 0 eV": 0.41, "0 to 0.3 eV": 0.52, "0 to 1.5 eV": 0.6}, "shares_at_the_fermi_level_percent": {"Ga 4p": 31, "La 5d": 29, "Pd 4d": 9, "Pt 5d": 8, "La 4f": 4, "Ga 4s": 3, "the rest": 16}, "states_at_the_fermi_level_per_eV_per_atom_of_its_element": {"La 5d": 0.53, "La 4f": 0.082, "Pd 4d": 0.16, "Pt 5d": 0.15, "Ga 4s": 0.048, "Ga 4p": 0.56}}, "ground_state": {"method": "r²SCAN", "program": "our DFT code", "energy_above_hull_meV_per_atom": 49, "magnetic_order": "none"}, "notes_on_the_results": {"notes": ["Within 1.5 eV of the Fermi level the density of states, per eV and atom and averaged over about 0.1 eV, is highest (0.79) at +0.55 eV. It stays above half of that from −0.33 to +1.43 eV. Within 1.5 eV of the Fermi level it is lowest (0.34) at the upper end of that range."]}, "run_times": {"this_property": ["Our DFT code, r²SCAN single point with density of states (8 atoms, 324 k-points, 2,023-point k-mesh for the density of states): 14 s on 16 vCPUs (AMD EPYC)."]}}